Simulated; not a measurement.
{"material": "amorphous Ga₂O₃", "defect": "B in place of Ga", "method": "These results are calculated by density functional theory, in the hybrid HSE06 unless a key names another functional. The film is modelled by 6 periodic cells, with no surface, which were chosen from 8 for a low energy and a wide gap. First the learned potential PET-MAD-S 1.6 quenched them from the melt at about 50 K/ps, with springs to keep hot anions from pairing. r²SCAN then aged each by keeping whichever of over 100 local disturbances lowered it, and r²SCAN+rVV10 relaxed it to zero stress. Plain r²SCAN then relaxed its atoms once more. Each site is a random Ga atom of a cell. The film only relaxes about the defect, and isn't melted or annealed with it, so an impurity that was there during growth may be bonded otherwise. Our plane-wave PAW DFT code relaxed each charge at fixed volume and spin, first in r²SCAN (500 eV) from distorted starts and from the neighbouring charges' structures, and then in HSE06 (450 eV) from the best of those, at the k-point (¼, ¼, ¼), with Γ too for the band edges. Spin–orbit coupling and zero-point motion are left out. Charged cells have Kumagai and Oba's correction, and vertical levels that of Gake et al., both in our own code, with the film's dielectric constants from perturbation theory in r²SCAN, at Γ in one to three of its cells.", "known_error": "In our tests, mostly on vacancies, H and main-group guests in oxides and nitrides, a site's thermodynamic level in HSE06 moved by 0.05 eV in VASP at the same structures (root mean square), by 0.2 in a cell four times as large, and by 0.2 with 60% more starts, which moved a mean of six sites by 0.1. Most hardly moved, and a few by 1 eV or more. Those starts moved HSE06's vertical levels by 0.4 eV, and formation energies in both HSE06 and r²SCAN by 0.2, apart from two sites in Si₃N₄. Where we compared them, HSE06's gaps of such cells lay from about 1.5 eV under measured ones (SiO₂ and AlN) to about 1 over (Nb₂O₅), so whether a level near an edge is in a real film's gap isn't settled.", "check_against_measurements": "In HSE06, eleven vertical levels in amorphous oxides were 0.9 eV from measured absorption, photoemission and detrapping energies (root mean square), which misses our bar of 0.6, though an absorption also has the attraction that these leave out. The error in a change was 1.2 eV, against 2.1 for predicting none. HSE06's thermodynamic levels in two silicate glasses failed against redox potentials in melts: under 80% of pairs were in order, and changes were worse than predicting none. A melt compensates each charge and these cells don't, and the errors follow the defect's charge, by about 1 eV for each unit.", "definitions": "A level is the Fermi level at which two relaxed charges are equal in energy, whatever barrier lies between them. A vertical level keeps the atoms of its first charge, and has no attraction between electron and hole. Each method's edges are its own highest filled and lowest empty levels of the same cell with nothing added. They can be tail states, and they and the film's own traps can lie on the miscoordinated atoms that a fast quench leaves. U is the level at which a charge gains an electron less that at which it loses one. It is given only at sites where every carrier is on or beside the defect, and the spin on the B changes in both steps with no bond between anions made or broken, so its mean needn't be the difference of the mean levels. A carrier counts as spread if under about half of it lies in a sphere of 15 atoms' volume. So small a cell can't hold a shallow, hydrogen-like state. A state with no unpaired electron is spin-restricted. Each method has its own state of each charge, which is the lowest that it found, except that one with a spread carrier has to be 0.7 eV lower to count, and one with a carrier trapped elsewhere 0.5 eV. Charges that weren't tried can be lower, as the film itself can trap further carriers. A bond is any contact within 0.45 Å of the covalent radii's sum that no third atom bridges at over 80°. Formation energies have the Fermi level at the method's own valence edge, and exchange atoms with α-rhombohedral B and α-Ga. They leave out what the glass itself gained, where undoing the defect shows a gain. If the B held all the change, its formal valence would be the charge plus 3. An atom's spin or share is that in its Voronoi cell.", "charges_tried": ["+1", "0", "−1"], "site": "4 of 6", "place_angstrom": [7.83, 1.65, 1.48], "bonds_of_the_Ga_that_was_there_in_r2scan": "O at 1.85, O at 1.88, O at 1.91, O at 2.02, O at 2.08 Å", "the_host_cells_atoms_by_number_of_bonds_in_r2scan": {"Ga": {"4": 15, "5": 23, "6": 4}, "O": {"3": 53, "4": 10}}, "structure_before_relaxing_made_from_the_r2scan_host": {"lattice_angstrom": [[10.569, -0.073, -0.268], [-0.071, 10.594, 0.08], [-0.266, 0.076, 10.57]], "positions_angstrom": {"Ga1": [5.75, 8.42, 4.75], "Ga2": [0.6, 3.63, 4.98], "Ga3": [1.84, 9.27, 3.07], "Ga4": [3.6, 7.51, 6.93], "Ga5": [6.19, 9.57, 7.2], "Ga6": [1.08, 9.78, 0.24], "Ga7": [9.38, 9.26, 2.07], "Ga8": [5.06, 2.81, 3.34], "Ga9": [3.12, 1.49, 0.92], "Ga10": [7.86, 6.61, 6.37], "Ga11": [5.91, 2.19, 6.37], "Ga12": [7.28, 0.48, 4.23], "Ga13": [10.01, 6.97, 4.43], "Ga14": [1.47, 3.83, 9.96], "Ga15": [7.93, 7.07, 0.19], "Ga16": [7.8, 3.69, 4.24], "Ga17": [5.35, 0.47, 9.79], "Ga18": [3.54, 5.74, 9.87], "Ga19": [9.54, 4.31, 1.7], "Ga20": [6.12, 4.52, 1.06], "Ga21": [9.98, 2.07, 9.99], "Ga22": [9.15, 9.82, 6.56], "Ga23": [0.94, 1.61, 7.55], "Ga24": [0.95, 8.21, 8.66], "Ga25": [3.84, 2.69, 8.31], "Ga26": [8.58, 10.05, 9.67], "Ga27": [7.16, 2.46, 9.34], "Ga28": [0.76, 6.53, 0.89], "Ga29": [4.34, 7.13, 2.34], "Ga30": [9.33, 5.62, 9.03], "Ga31": [4.71, 10.16, 2.38], "Ga32": [2.49, 4.43, 2.23], "Ga33": [2.11, 6.01, 4.49], "Ga34": [7.45, 6.41, 3.06], "Ga35": [10.12, 1.03, 3.78], "Ga36": [4.97, 4.96, 5.73], "Ga37": [6.31, 5.44, 8.51], "Ga38": [8.95, 3.47, 7.28], "Ga39": [2.84, 1.27, 5.24], "Ga40": [1.12, 9.18, 5.79], "Ga41": [4.0, 8.6, 9.93], "O42": [0.43, -0.04, 6.88], "O43": [8.92, 7.64, 2.99], "O44": [-0.41, 0.32, 0.46], "O45": [7.54, 6.81, 8.97], "O46": [5.89, 4.25, 4.35], "O47": [6.12, 6.02, 6.78], "O48": [4.56, 4.07, 2.01], "O49": [2.29, 5.37, 0.38], "O50": [9.59, 3.0, 3.75], "O51": [5.73, 6.98, 3.63], "O52": [3.86, 1.63, 9.93], "O53": [7.19, 0.71, 10.33], "O54": [4.38, 1.34, 2.3], "O55": [2.17, 10.56, 1.52], "O56": [2.04, 2.95, 1.13], "O57": [0.43, 5.53, 5.16], "O58": [4.7, 8.76, 6.19], "O59": [2.31, 4.08, 4.12], "O60": [7.86, 4.58, 2.51], "O61": [4.3, 7.1, 0.54], "O62": [6.68, 6.37, 1.3], "O63": [6.91, 2.1, 3.29], "O64": [10.26, 9.3, 9.02], "O65": [3.53, 6.12, 5.72], "O66": [3.68, 8.76, 2.95], "O67": [2.22, 9.07, 9.74], "O68": [0.75, 8.31, 1.51], "O69": [6.37, 0.44, 5.93], "O70": [5.17, 9.58, 8.74], "O71": [8.52, 0.3, 2.54], "O72": [7.92, 9.82, 7.95], "O73": [8.43, 8.77, 0.51], "O74": [5.74, 1.76, 8.3], "O75": [0.14, 10.06, 3.44], "O76": [9.33, 5.82, 0.39], "O77": [2.75, 1.69, 7.1], "O78": [1.07, 1.89, 9.39], "O79": [8.8, 1.91, 8.52], "O80": [5.22, 4.94, 9.88], "O81": [4.89, 3.67, 7.04], "O82": [0.3, 6.75, 9.53], "O83": [6.77, 2.88, 0.52], "O84": [4.49, 2.01, 4.93], "O85": [3.97, 7.07, 8.64], "O86": [7.25, 8.35, 5.93], "O87": [0.05, 3.09, 6.8], "O88": [1.87, 8.08, 7.09], "O89": [2.86, 4.19, 8.85], "O90": [5.04, 9.78, 0.63], "O91": [2.44, 10.11, 4.85], "O92": [8.91, 0.4, 5.08], "O93": [0.57, 5.19, 2.26], "O94": [6.11, 9.78, 3.55], "O95": [9.38, 2.64, 0.97], "O96": [9.92, 8.24, 5.85], "O97": [7.6, 4.12, 8.68], "O98": [9.11, 5.48, 7.18], "O99": [8.26, 5.86, 4.7], "O100": [1.15, 1.82, 4.69], "O101": [10.25, 3.99, 9.39], "O102": [7.62, 3.04, 6.01], "O103": [1.25, 7.81, 4.33], "O104": [2.91, 6.18, 2.83], "B105": [7.83, 1.65, 1.48]}}, "gap_in_hse06_ev": 3.67, "gap_in_r2scan_ev": 2.52, "levels": [{"charges": "+1/0", "above_valence_edge_in_hse06_ev": 1.17, "below_conduction_edge_in_hse06_ev": 2.5, "above_valence_edge_in_r2scan_ev": 0.43, "notes_on_hse06": ["Here a carrier lies mainly on the film's atoms beyond the defect's first neighbours at charge +1, in a trap that the film has anyway or that the defect made."]}, {"charges": "0/−1", "above_valence_edge_in_hse06_ev": null, "below_conduction_edge_in_hse06_ev": null, "notes_on_hse06": ["Here there is no value, as a carrier is spread over the cell at charge −1."]}], "states_in_hse06": [{"charge": "+1", "unpaired_electrons": 1, "carriers": "some trapped elsewhere in the film", "lowest_of_the_charges_tried_at_fermi_levels": "below 1.17 eV", "formation_energy_in_r2scan_ev": -0.4, "correction_included_in_hse06_ev": -0.02, "bonds_of_the_added_B": "O at 1.32, O at 1.39, O at 1.40 Å", "atoms_with_most_spin": [{"atom": "O83", "spin": 0.89, "from_the_added_atom_angstrom": 3.3, "bonds": "Ga at 1.92, Ga at 1.95 Å"}], "other_minima": [{"uncorrected_energy_over_this_in_hse06_ev": 0.17, "unpaired_electrons": 1}, {"uncorrected_energy_over_this_in_hse06_ev": 0.49, "unpaired_electrons": 1}, {"uncorrected_energy_over_this_in_hse06_ev": 1.07, "unpaired_electrons": 1}], "unpaired_electrons_tried_in_either_method": [1], "starts": {"HSE06": 5, "r²SCAN": 14}, "largest_force_ev_per_angstrom": 0.017, "relaxed_positions_of_atoms_that_moved_over_0.15_angstrom": {"Ga3": [1.97, 9.31, 3.22], "Ga6": [1.27, 9.7, 0.31], "Ga7": [9.72, 8.8, 2.0], "Ga12": [7.19, 0.62, 4.31], "Ga19": [9.51, 4.22, 1.92], "Ga21": [9.97, 2.25, 9.71], "Ga22": [9.05, 9.72, 6.45], "Ga31": [4.88, 10.2, 2.36], "Ga35": [10.19, 0.83, 3.76], "O43": [9.03, 7.43, 2.99], "O44": [-0.59, 0.64, 0.52], "O50": [9.55, 3.36, 3.67], "O53": [7.18, 0.67, 10.11], "O60": [7.69, 4.56, 2.42], "O63": [6.82, 2.17, 3.48], "O64": [10.36, 9.54, 9.22], "O71": [8.94, 0.85, 2.38], "O75": [0.15, 9.88, 3.42], "O79": [8.81, 1.91, 8.34], "O82": [0.19, 6.86, 9.51], "O83": [6.59, 2.91, 0.33], "O92": [8.87, 0.28, 4.93], "O94": [6.27, 9.82, 3.53], "B105": [9.34, 1.34, 1.23]}}, {"charge": "0", "unpaired_electrons": 0, "lowest_of_the_charges_tried_at_fermi_levels": "above 1.17 eV", "formation_energy_in_r2scan_ev": 0.02, "bonds_of_the_added_B": "O at 1.41, O at 1.50, O at 1.51, O at 1.53 Å", "other_minima": [{"uncorrected_energy_over_this_in_hse06_ev": 0.09, "unpaired_electrons": 0}, {"uncorrected_energy_over_this_in_hse06_ev": 0.24, "unpaired_electrons": 0}], "unpaired_electrons_tried_in_either_method": [0], "starts": {"HSE06": 3, "r²SCAN": 11}, "largest_force_ev_per_angstrom": 0.027, "relaxed_positions_of_atoms_that_moved_over_0.15_angstrom": {"Ga1": [5.95, 8.49, 4.84], "Ga2": [0.47, 3.65, 4.76], "Ga3": [1.97, 9.26, 3.16], "Ga4": [3.76, 7.54, 7.03], "Ga5": [6.14, 9.93, 7.44], "Ga7": [9.58, 8.97, 2.02], "Ga8": [4.93, 2.81, 3.44], "Ga10": [7.82, 6.41, 6.19], "Ga12": [7.16, 0.63, 4.21], "Ga13": [10.24, 7.02, 4.37], "Ga14": [1.52, 4.03, 9.96], "Ga16": [7.61, 3.72, 4.14], "Ga17": [5.33, 0.79, 9.94], "Ga18": [3.66, 5.86, 10.02], "Ga19": [9.4, 4.1, 1.71], "Ga20": [6.07, 3.91, 1.01], "Ga21": [10.14, 2.23, 9.73], "Ga22": [9.0, 9.59, 6.24], "Ga23": [0.69, 1.63, 7.36], "Ga25": [3.43, 2.73, 8.25], "Ga26": [8.74, 9.93, 9.49], "Ga27": [7.39, 2.3, 9.33], "Ga29": [4.48, 7.13, 2.44], "Ga33": [2.24, 5.95, 4.56], "Ga35": [10.11, 0.84, 3.53], "Ga36": [4.92, 4.87, 5.9], "Ga38": [8.88, 3.5, 7.11], "Ga39": [2.7, 1.38, 5.11], "Ga41": [4.11, 8.71, 10.06], "O42": [0.26, -0.03, 6.7], "O43": [9.05, 7.48, 3.03], "O44": [-0.24, 0.57, 0.41], "O46": [5.69, 4.28, 4.39], "O47": [6.15, 5.9, 6.87], "O48": [4.49, 3.9, 1.96], "O50": [9.44, 3.23, 3.48], "O51": [5.73, 6.98, 3.84], "O52": [3.67, 1.66, 9.8], "O53": [7.78, 0.64, 10.33], "O54": [4.21, 1.33, 2.43], "O58": [4.98, 8.74, 6.37], "O60": [7.51, 4.51, 2.16], "O61": [4.29, 7.21, 0.65], "O62": [6.69, 7.04, 1.5], "O63": [6.75, 2.17, 3.38], "O64": [10.48, 9.48, 9.02], "O65": [3.53, 6.07, 5.92], "O70": [5.18, 9.74, 8.95], "O71": [8.91, 0.43, 2.09], "O72": [7.97, 9.69, 7.82], "O73": [8.76, 8.69, 0.38], "O74": [6.11, 1.42, 8.24], "O75": [0.18, 9.82, 3.5], "O77": [2.51, 1.8, 6.92], "O78": [1.17, 2.09, 9.11], "O79": [9.0, 1.94, 8.27], "O80": [5.36, 5.06, 10.12], "O81": [4.84, 3.53, 7.22], "O83": [6.38, 2.35, 0.15], "O85": [4.14, 7.13, 8.74], "O86": [7.58, 8.19, 5.68], "O87": [-0.09, 3.1, 6.52], "O88": [2.05, 8.23, 7.18], "O89": [2.91, 4.39, 8.87], "O90": [5.05, 10.02, 0.71], "O92": [8.84, 0.26, 4.77], "O93": [0.52, 5.03, 2.17], "O95": [9.21, 2.5, 0.65], "O96": [10.13, 8.15, 5.85], "O99": [8.13, 5.57, 4.55], "O100": [1.01, 1.83, 4.36], "O103": [1.47, 7.78, 4.38], "O104": [3.05, 6.1, 2.91], "B105": [9.06, 0.98, 0.8]}}, {"charge": "−1", "unpaired_electrons": 1, "carriers": "some spread over the cell", "bonds_of_the_added_B": "O at 1.41, O at 1.50, O at 1.51, O at 1.53 Å", "atoms_with_most_spin": [{"atom": "Ga10", "spin": 0.02, "from_the_added_atom_angstrom": 7.5, "bonds": "O at 1.85, O at 1.87, O at 1.88, O at 1.88 Å"}], "other_minima": [{"uncorrected_energy_over_this_in_hse06_ev": 0.09, "unpaired_electrons": 1}], "unpaired_electrons_tried_in_either_method": [1], "starts": {"HSE06": 3, "r²SCAN": 19}, "largest_force_ev_per_angstrom": 0.022, "relaxed_positions_of_atoms_that_moved_over_0.15_angstrom": {"Ga1": [5.96, 8.48, 4.83], "Ga2": [0.49, 3.65, 4.76], "Ga3": [1.97, 9.26, 3.16], "Ga4": [3.76, 7.54, 7.02], "Ga5": [6.14, 9.92, 7.44], "Ga7": [9.58, 8.98, 2.03], "Ga8": [4.94, 2.8, 3.44], "Ga10": [7.84, 6.42, 6.19], "Ga12": [7.17, 0.63, 4.21], "Ga13": [10.23, 7.0, 4.37], "Ga14": [1.52, 4.03, 9.96], "Ga16": [7.63, 3.71, 4.14], "Ga17": [5.33, 0.8, 9.94], "Ga18": [3.66, 5.86, 10.01], "Ga19": [9.41, 4.1, 1.72], "Ga20": [6.07, 3.92, 1.01], "Ga21": [10.15, 2.23, 9.73], "Ga22": [9.0, 9.58, 6.23], "Ga23": [0.71, 1.62, 7.36], "Ga25": [3.45, 2.73, 8.24], "Ga26": [8.74, 9.93, 9.49], "Ga27": [7.4, 2.31, 9.34], "Ga29": [4.5, 7.13, 2.43], "Ga33": [2.25, 5.95, 4.56], "Ga35": [10.11, 0.86, 3.53], "Ga36": [4.93, 4.88, 5.89], "Ga38": [8.89, 3.5, 7.12], "Ga39": [2.72, 1.37, 5.1], "Ga41": [4.11, 8.71, 10.05], "O42": [0.26, -0.04, 6.7], "O43": [9.05, 7.48, 3.02], "O44": [-0.24, 0.57, 0.42], "O46": [5.7, 4.28, 4.39], "O48": [4.48, 3.89, 1.96], "O50": [9.46, 3.21, 3.48], "O51": [5.73, 6.97, 3.85], "O52": [3.67, 1.67, 9.81], "O53": [7.79, 0.64, 10.34], "O54": [4.21, 1.33, 2.44], "O58": [4.98, 8.74, 6.36], "O60": [7.52, 4.51, 2.16], "O61": [4.28, 7.21, 0.64], "O62": [6.67, 7.03, 1.51], "O63": [6.76, 2.17, 3.38], "O64": [10.48, 9.49, 9.03], "O65": [3.53, 6.07, 5.91], "O70": [5.16, 9.76, 8.94], "O71": [8.91, 0.43, 2.1], "O72": [7.97, 9.69, 7.82], "O73": [8.75, 8.69, 0.38], "O74": [6.12, 1.43, 8.24], "O75": [0.19, 9.83, 3.51], "O77": [2.52, 1.79, 6.92], "O78": [1.17, 2.08, 9.12], "O79": [9.0, 1.94, 8.28], "O80": [5.36, 5.06, 10.12], "O81": [4.85, 3.54, 7.22], "O83": [6.39, 2.34, 0.16], "O85": [4.15, 7.13, 8.73], "O86": [7.59, 8.2, 5.68], "O87": [-0.07, 3.09, 6.52], "O88": [2.05, 8.23, 7.18], "O89": [2.91, 4.39, 8.86], "O90": [5.06, 10.01, 0.7], "O92": [8.84, 0.27, 4.78], "O93": [0.53, 5.03, 2.17], "O95": [9.21, 2.5, 0.65], "O96": [10.13, 8.14, 5.85], "O99": [8.15, 5.57, 4.55], "O100": [1.03, 1.83, 4.36], "O103": [1.47, 7.78, 4.37], "O104": [3.06, 6.11, 2.9], "B105": [9.06, 0.98, 0.8]}}]}